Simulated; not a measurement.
{"formula": "LiTl3F4", "space_group": "Pmn2_1", "property": "Bader charges", "method": {"name": "r²SCAN, with Bader's analysis of the density", "program": "our DFT code", "known_error": "In our tests on over 100 crystals, our DFT code's and VASP's mean charges of an element differed by 0.01 e in the median, and by about 0.3 e at most, in perchlorates, where our DFT code's match a calculation with all the electrons."}, "notes": ["A Bader charge is not an oxidation state: in a salt it's usually smaller, and in an alloy it also counts how the atoms share the space.", "Our own script averages the atoms' charges, and gives any maximum of the density on a bond between two like atoms of a non-metal or metalloid to those atoms.", "The values leave out spin–orbit coupling.", "The remaining notes are on the crystal's structure and ground state.", "Without spin–orbit coupling, the gap in r²SCAN of a halide of Tl or Pb is typically about 10% too narrow.", "With spin–orbit coupling a gap in r²SCAN is usually too narrow, so it needn't be nearer the real one than the gap without."], "values": {"mean_charges_e": {"Li": 0.91, "Tl": 0.8, "F": -0.83}, "mean_basin_volumes_Å3": {"Li": 3.0, "Tl": 29.7, "F": 15.7}}, "structure": {"cell": {"a": 8.204, "b": 5.937, "c": 6.355}, "sites": [["Li", "2a", 0, 0.244, 0], ["Tl", "2a", 0, 0.7309, 0.4693], ["Tl", "4b", 0.233, 0.7639, 0.9771], ["F", "2a", 0, 0.5148, 0.1437], ["F", "2a", 0, 0.9818, 0.162], ["F", "4b", 0.1939, 0.2165, 0.8511]], "relaxed_in": "r²SCAN", "starting_structure": "a calculated one from the Alexandria database"}, "ground_state": {"method": "r²SCAN", "program": "our DFT code", "energy_above_hull_meV_per_atom": 46, "magnetic_order": "none"}, "run_times": {"this_property": ["Our DFT code, r²SCAN single point with Bader charges (16 atoms, 144 k-points): 43 s on 4 vCPUs (Intel Xeon)."]}}